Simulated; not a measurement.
{"formula": "Ag6CuF12", "space_group": "P-1", "property": "electric field gradients and quadrupole couplings", "method": {"name": "r²SCAN+U (U = 3 eV on Cu)", "program": "dft", "known_error": "In our tests on 74 crystals, none a known magnet or with a U, 83 quadrupole couplings lay typically 10% from the measured ones, but small ones can be far off, and in four salts with nearly degenerate d orbitals Fe's Mössbauer splittings were mostly 1.6 to 3 times too large."}, "notes": ["The gradients are for atoms at rest. Vzz is the tensor's principal value of largest size. A coupling is the size of eQVzz/h, for the isotope's tabulated quadrupole moment Q (Stone, IAEA, INDC(NDS)-0833, 2021). A site's number counts its element's sites in the structure's order.", "The gradients are those of the magnetic state, whose order, uneven filling of the orbitals or slight distortion can give a site a gradient or an asymmetry that the structure's symmetry forbids. Where it makes a site's atoms differ, the largest is given. An NQR line leaves out the hyperfine field of that order, which would split it.", "The remaining notes are on the crystal's structure and ground state.", "r²SCAN+U can choose the wrong magnetic order, or give one to a crystal that really has none.", "Where Cu is beyond divalent, the gap and the moments can be false: r²SCAN with a U gave both to LaCuO₃, whose films are paramagnetic metals (Wang et al., arXiv:2504.07369, 2025).", "With a U, an order of the d orbitals can distort a crystal far more than it really does."], "caution": "Some of these results are doubtful; see the notes after them.", "structure": {"cell": {"a": 6.514, "b": 6.532, "c": 6.708, "alpha": 100.66, "beta": 101.64, "gamma": 98.54}, "sites": [["Ag", "2i", 0.1436, 0.2971, 0.6018], ["Ag", "2i", 0.2844, 0.595, 0.1379], ["Ag", "2i", 0.3944, 0.8641, 0.7069], ["Cu", "1a", 0, 0, 0], ["F", "2i", 0.0225, 0.9157, 0.6788], ["F", "2i", 0.0765, 0.2916, 0.9767], ["F", "2i", 0.1605, 0.6067, 0.4118], ["F", "2i", 0.2908, 0.972, 0.0717], ["F", "2i", 0.3545, 0.5725, 0.8346], ["F", "2i", 0.4348, 0.1839, 0.6171]], "relaxed_in": "r²SCAN+U (U = 3 eV on Cu)", "starting_structure": "a calculated one from the Alexandria database"}, "values": {"sites": {"Ag1": {"Vzz_1e21_V_per_m2": -12.9, "asymmetry": 0.32}, "Ag2": {"Vzz_1e21_V_per_m2": -9.41, "asymmetry": 0.93}, "Ag3": {"Vzz_1e21_V_per_m2": 6.6, "asymmetry": 0.23}, "Cu": {"Vzz_1e21_V_per_m2": -22.3, "asymmetry": 0.31, "Vzz_axis": "at 89° to its shortest bond (to F)", "isotope": "63Cu", "quadrupole_coupling_size_MHz": 119, "highest_NQR_line_MHz": 60.3}, "F1": {"Vzz_1e21_V_per_m2": 11.2, "asymmetry": 0.3}, "F2": {"Vzz_1e21_V_per_m2": 11.1, "asymmetry": 0.25}, "F3": {"Vzz_1e21_V_per_m2": 7.75, "asymmetry": 0.76}, "F4": {"Vzz_1e21_V_per_m2": 9.74, "asymmetry": 0.19}, "F5": {"Vzz_1e21_V_per_m2": -8.8, "asymmetry": 0.55}, "F6": {"Vzz_1e21_V_per_m2": 5.8, "asymmetry": 0.75}}}, "ground_state": {"method": "r²SCAN+U", "program": "dft", "energy_above_hull_meV_per_atom": 21, "magnetic_order": "antiferromagnetic", "kind_of_order_is_decided_in_this_method": false}, "notes_on_the_results": {"notes": ["By Löwdin's projections, Cu's d orbitals hold 9.10 electrons, and dxy + dx²−y² − (dxz + dyz)/2 − dz² is −0.69, with z along the axis of Vzz. These counts move charge from anions to cations, so they compare only between sites with like neighbours, and to about 0.03 electron. A positive imbalance makes Vzz more positive, but uneven p orbitals, which aren't counted, often outweigh it.", "Where the asymmetry is near 1, Vzz's sign and axis say little.", "The remaining notes are on the crystal's structure and ground state.", "The crystal's relaxation began in space group R-3 with 19 atoms in the primitive cell, and didn't keep that symmetry.", "The magnetic order is undecided, since the lowest states are too close to rank with confidence.", "Against the structure on which the magnetic orders were first compared, the lowest one's relaxation strains the crystal by up to 3.0% and shifts atoms by up to 0.21 Å.", "The electrons with a U may settle in several states, and this is the lowest that a search found in this cell.", "The crystal has moments on Ag, which has no U, and in our tests on such compounds so narrow a gap in r²SCAN+U was typically a seventh of HSE06's."]}, "run_times": {"this_property": ["r²SCAN+U single point with electric field gradients, 2 runs (38 atoms, spin-polarised): 2.2 min (120 k-points) and 13 min (210 k-points) on 16 vCPUs (AMD EPYC).", "r²SCAN+U single point (38 atoms, 256 k-points, spin-polarised): 4.9 min on 32 vCPUs (Intel Xeon).", "Together these used 6.8 vCPU-hours."]}}